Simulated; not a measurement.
{"formula": "LaMgSn2", "space_group": "I-42m", "property": "orbital make-up of the electronic states", "method": {"name": "r²SCAN, with Löwdin's projections of the states", "program": "our DFT code", "known_error": "In our tests on 61 crystals, our DFT code and VASP agreed within 0.05 eV on a centre and 1 point on a share nine times in ten, but another choice of orbitals often changes a share by 10 to 60% of itself, and typically moves a centre by 0.1 eV, or by 0.3 for an early metal's d and 0.7 for a metal's p."}, "notes": ["Our DFT code projects the states on free atoms' orbitals, made orthogonal by Löwdin's method, and our own script averages over energy, so counts and shares are approximate.", "A shell's centre is the mean energy of the middle 80% of its filled states, over all its element's atoms, and its marks are the means around their 10% and 90% points. Its count includes its share of the bonds, so a formally empty shell has one too.", "Energies are from the Fermi level, and states are counted down to −12 eV, or −17 for La 5d, Sn 5s and Sn 5p. A shell may have gaps between its marks, so its centre is a mean and needn't be a level. Weight in a distant band can pull a mark far out, and the centre too.", "Densities of states are of both spins, and are converged to about 5%, except beside narrow peaks and in dips. Those at the Fermi level are averaged over about 0.1 eV, so beside a steep edge they take in its tail.", "The rest of the states lies in shells that aren't named, such as most elements' outer s, or in no orbital, as between the atoms. Most metals' empty p shells aren't projected on, so their neighbours' counts and shares take in part of that weight.", "The d shell of La is wide enough to take in part of the neighbours' states, so its weight in the filled states and at the Fermi level can be too high.", "The f shell of La is empty in the free atom, so its count is mixed in from other states, and its weight in the filled states and at the Fermi level depends much on the projection.", "These states are calculated without spin–orbit coupling, which would split Sn 5p."], "values": {"filled_shells": {"La 5d": {"electrons_per_atom": 2.3, "centre_eV": -2.14, "lower_mark_eV": -6.5, "upper_mark_eV": -0.6}, "La 4f": {"electrons_per_atom": 0.2, "centre_eV": -1.31, "lower_mark_eV": -4.2, "upper_mark_eV": -0.3}, "Sn 5s": {"electrons_per_atom": 1.5, "centre_eV": -7.17, "lower_mark_eV": -9.1, "upper_mark_eV": -3.8}, "Sn 5p": {"electrons_per_atom": 3.0, "centre_eV": -2.18, "lower_mark_eV": -5.2, "upper_mark_eV": -0.7}}, "states_at_the_fermi_level_per_eV_per_atom": 0.16, "mean_states_per_eV_per_atom_in_ranges_from_the_fermi_level": {"−1.5 to 0 eV": 0.61, "−0.3 to 0 eV": 0.18, "0 to 0.3 eV": 0.26, "0 to 1.5 eV": 0.48}, "shares_at_the_fermi_level_percent": {"Sn 5p": 50, "La 5d": 29, "La 4f": 6, "Sn 5s": 4, "the rest": 11}, "states_at_the_fermi_level_per_eV_per_atom_of_its_element": {"La 5d": 0.19, "La 4f": 0.04, "Sn 5s": 0.013, "Sn 5p": 0.16}}, "structure": {"cell": {"a": 8.374, "c": 12.535}, "sites": [["La", "4d", 0, 0.5, 0.25], ["La", "4e", 0, 0, 0.159], ["Mg", "8i", 0.1648, 0.1648, 0.3996], ["Sn", "8f", 0.3247, 0, 0], ["Sn", "8i", 0.1914, 0.1914, 0.6529]], "relaxed_in": "r²SCAN", "starting_structure": "a calculated one from the Open Quantum Materials Database"}, "ground_state": {"method": "r²SCAN", "program": "our DFT code", "energy_above_hull_meV_per_atom": 11, "magnetic_order": "none"}, "notes_on_the_results": {"notes": ["Within 1.5 eV of the Fermi level the density of states, per eV and atom and averaged over about 0.1 eV, is highest (0.87) at +1.45 eV. Within 1.5 eV of the Fermi level it is lowest (0.16) at −0.05 eV."]}, "run_times": {"this_property": ["Our DFT code, r²SCAN single point with density of states (16 atoms, 6×6×6 k-mesh, 11×11×11 k-mesh for the density of states): 1.7 min on 16 vCPUs (AMD EPYC)."]}}